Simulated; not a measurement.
{"formula": "Sc8Ga2Si", "space_group": "C2/m", "property": "relaxed structure and formation energy", "method": {"name": "r²SCAN", "program": "dft", "known_error": "On alloys and other crystals with few anions or none in our tests, it missed measured formation enthalpies by 0.05 eV per atom and volumes by 1.5% on average. Its competing phases and elements may have used any of our builds. Put on one zero, their energies agreed within 0.13 meV per atom in nine of ten, but about one magnetic run in fifty ended in another state."}, "notes": ["The hull is built from a list of measured and predicted phases of these elements, in the same method. Most of those were relaxed by a learned potential and then loosely by DFT, which in a few left the potential's cell as it was.", "In our tests the cohesive energies of 22 transition metals missed by 0.4 eV per atom on average, and a compound carries its elements' errors in proportion.", "The states at the Fermi level are averaged over about 0.1 eV.", "A label such as Sc1 counts that element's sites, in the structure's order.", "The formation energy is relative to hcp Sc (ferromagnetic in r²SCAN, unlike the real metal; the moments lower that metal by about 40 meV per Sc atom), α-Ga and diamond Si.", "Our list of phases has no other structure of this formula, so none was compared."], "caution": "Some of these results are doubtful; see the notes after them.", "structure": {"cell": {"a": 17.555, "b": 4.61, "c": 6.091, "beta": 106.28}, "sites": [["Sc", "4i", 0.0912, 0, 0.4586], ["Sc", "4i", 0.1563, 0, 0.9896], ["Sc", "4i", 0.283, 0, 0.6771], ["Sc", "4i", 0.4751, 0, 0.2212], ["Ga", "4i", 0.3212, 0, 0.2554], ["Si", "2a", 0, 0, 0]], "relaxed_in": "r²SCAN", "before_relaxation": {"source": "a calculated one from the Alexandria database", "space_group": "C2/m", "cell": {"a": 17.497, "b": 4.6, "c": 6.108, "beta": 104.94}, "sites": [["Sc", "4i", 0.0907, 0, 0.4589], ["Sc", "4i", 0.1551, 0, 0.9862], ["Sc", "4i", 0.2835, 0, 0.6832], ["Sc", "4i", 0.4755, 0, 0.2229], ["Ga", "4i", 0.3179, 0, 0.251], ["Si", "2a", 0, 0, 0]]}}, "values": {"formation_energy_eV_per_atom": -0.405, "energy_above_hull_meV_per_atom": 88, "cohesive_energy_eV_per_atom": 4.27, "band_gap_eV": 0.0, "states_at_fermi_level_per_eV_per_atom": 0.65, "unenhanced_sommerfeld_coefficient_mJ_per_K2_per_mol_of_atoms": 1.53, "density_g_per_cm3": 3.7, "volume_Å3_per_atom": 21.51, "magnetic_order": "ferromagnetic", "kind_of_order_is_decided_in_this_method": false, "net_moment_μB_per_formula_unit": 2.13, "dimensions_of_bonding": 3, "is_polar": false, "nearest_neighbours_Å": {"Sc–Si": 2.76, "Sc–Ga": 2.77}, "neighbours": {"Sc1": "1 Si at 2.80 Å, 2 Ga at 3.04 Å and 10 Sc at 3.11 to 3.45 Å", "Sc2": "1 Si at 2.76 Å, 3 Ga (2 at 2.83 and 1 at 2.89 Å) and 7 Sc at 3.06 to 3.36 Å", "Sc3": "4 Ga (1 at 2.83, 2 at 3.04 and 1 at 3.40 Å) and 8 Sc at 3.06 to 3.45 Å", "Sc4": "2 Si at 2.77 Å, 1 Ga at 2.77 Å and 8 Sc at 3.06 to 3.43 Å", "Ga": "10 Sc at 2.77 to 3.40 Å", "Si": "8 Sc (2 at 2.76, 4 at 2.77 and 2 at 2.80 Å) [cube]"}, "lowest_mixture_of_other_formulas": [{"formula": "Sc2Ga", "space_group": "P6_3/mmc", "share_of_atoms": 0.545, "formation_energy_eV_per_atom": -0.543, "structure_is_by_analogy": true}, {"formula": "Sc5Si3", "space_group": "P6_3/mcm", "share_of_atoms": 0.242, "formation_energy_eV_per_atom": -0.81, "structure_is_from": "the Materials Project"}, {"formula": "Sc", "share_of_atoms": 0.212}], "energy_above_that_mixture_meV_per_atom": 88}, "notes_on_the_results": {"notes": ["DFT reaches this structure both by itself and after a learned potential has taken the relaxation's first steps. No distortion of lower symmetry was looked for, except any that an order of spins or orbitals brings, so the crystal may be unstable against one.", "The magnetic order is undecided, since the lowest states are too close to rank with confidence. DFT often gives a metal weak moments that the real one lacks, so this one's may not be real."]}, "run_times": {"relaxation_and_ground_state": ["The learned potential PET-MAD, first guess at the structure, which DFT may not use (11 atoms): 18 s on 4 vCPUs (AMD EPYC).", "r²SCAN single point, 3 runs (11 atoms): from 22 s (144 k-points, light settings) to 46 s (48 k-points, spin-polarised) on 4 vCPUs (Intel Xeon), summing to 1.9 min.", "r²SCAN single point, 18 runs (spin-polarised): from 11 s (11 atoms, 144 k-points, light settings) to 2.0 min (22 atoms, 98 k-points, light settings) on 16 vCPUs, summing to 14 min.", "r²SCAN relaxation, 6 runs (spin-polarised): from 16 s (11 atoms, 72 k-points, 4 steps) to 2.7 min (22 atoms, 84 k-points, 4 steps) on 16 vCPUs, summing to 8.4 min.", "r²SCAN single point with band energies (11 atoms, 432 k-points, bands at 282 k-points, spin-polarised): 45 s on 16 vCPUs (AMD EPYC).", "Together these used 6.3 vCPU-hours."]}}